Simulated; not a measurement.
{"material": "amorphous SiO₂/largely crystalline HfO₂ with an oxide layer of 75% Sn and 25% Al", "family": "dipole layers between amorphous silica and largely crystalline hafnia", "design": {"dopant": "Sn", "codopant": "Al", "share": 25}, "added_cations_1e14_per_cm2": {"Al": 1.81, "Sn": 5.44}, "method": "Learned potentials made this structure. NEP89 quenched the two films, and PET-MAD relaxed them, and then, with every mass set to 25 u, melted the middle of the stack at 5000 K, held it at 3200 K for 4.5 ps, cooled it to 1400 K in 9 ps and then to 100 K, and relaxed it. r²SCAN at 500 eV (PAW, Γ point, dipole correction) then relaxed it for up to 12 steps, towards 0.12 eV/Å. Atoms tagged 0 stayed where the potentials put them, and those tagged 2 moved as one body. The undoped stacks' and crystalline oxides' values were calculated beforehand in the DFT code, with the same PAW files. A threshold shift is the vacuum step of a blank, which is the same stack with a layer of HfO₂, less this stack's.", "check_against_measurements": "This method missed its check: for six elements, differences between mean shifts were 0.32 V off, where 0.25 was allowed and predicting no change gives 0.44. That supports a large change's direction, and not its size. The other quantities are unchecked. Measured with Al alone, in other stacks: +40 mV for each 10¹⁴/cm² (Suarez-Segovia et al., IEEE Electron Device Letters), and +0.12 V for 0.56 nm of its oxide (Zheng et al., IEEE Transactions on Electron Devices, 2022). No measured shift was compared for Sn.", "limits": "There is no silicon channel, gate metal or fixed charge, and the layer was put at the interface by hand. The potentials have no explicit long-range electrostatics. PET-MAD's energies favour large dipoles more than r²SCAN's do, so it probably exaggerates differences between layers. The slab's free faces can set its gap. The melt's height is fixed by an assumed volume for each oxide, which the added thickness mostly repeats.", "note": "This is one small glass. Its step scatters from glass to glass by 0.6 to 1.2 V, depending on the layer, so only the mean of many is a prediction. A state's shares are as the DFT code divides it among the atoms, and another division would give other shares.", "zero_of_the_shifts": "The blank only adds HfO₂ to HfO₂, which should shift nothing, yet its vacuum step lies 0.26 ± 0.05 V from that of the stack with no layer, for an unknown cause. So the zero of these shifts is unsure by about that much, and those from the blank were mostly more negative than the measured ones.", "threshold_shift_of_all_cells_V": {"mean": 0.015, "standard_error": 0.067, "cells": 117, "mean_from_the_stack_with_no_layer": 0.282}, "r2SCAN": {"vacuum_step_hafnia_less_silica_eV": -1.424, "slab_gap_eV": 2.821, "highest_filled_state_shares": {"O": 0.95, "Si": 0.0, "Hf": 0.05, "Sn": 0.0, "Al": 0.0}, "lowest_empty_state_shares": {"O": 0.59, "Si": 0.02, "Hf": 0.05, "Sn": 0.34, "Al": 0.0}, "threshold_shift_V": 0.676, "largest_force_left_eV_per_angstrom": 0.101, "dopants": {"Al": {"effective_coordination_number": 4.2, "oxygen_bond_angstrom": 1.805, "share_of_its_oxygens_on_Si": 0.57, "share_of_its_oxygens_on_Hf": 0.71}, "Sn": {"effective_coordination_number": 4.52, "oxygen_bond_angstrom": 1.998, "share_of_its_oxygens_on_Si": 0.29, "share_of_its_oxygens_on_Hf": 0.62}}, "Si_O_Si_bridges": 43, "oxygens_on_one_Si": 10, "O_O_bonds": 0}, "structure_from_the_learned_potentials": {"cell_angstrom": [10.5, 10.5, 29.0], "elements": "O Si Si O Si Si O O O O O O O O Si Si O Si O O Si O Si O O O O O O O O O Si Si Si Si O Si O O O O O O O O O Si Si Si O O Si O Si Si Si O O Si O Si O O O O O O O O Si O O O O Hf O Hf Hf O O Hf O O Hf O O O O O O O O O Hf O O O O Hf Hf O Hf Hf Hf O O Hf O Hf O O Hf Hf Hf O Hf O Hf Hf O Hf O O O O O O O O O O O O Hf O O Hf O O Hf Hf O O O O Sn Al Sn O O Sn O O O Sn Sn O O O Sn O O O Al O O", "tags": "00111101010010011110101010000111100000111001111110000100010111100000100121211221211121122222111212121221122221222221121211111112212111122221121211111111111111111111111", "positions_angstrom": [[3.792, 8.636, 7.662], [7.759, 6.128, 5.929], [10.002, 1.283, 9.543], [6.145, 0.342, 10.148], [0.233, 8.616, 9.01], [2.993, 10.434, 11.864], [2.529, 9.743, 5.732], [4.113, 5.13, 9.881], [0.84, 8.974, 7.536], [9.565, 7.442, 8.932], [9.82, 1.981, 8.064], [0.315, 0.647, 6.044], [1.3, 7.873, 9.987], [5.934, 2.507, 5.638], [5.158, 8.145, 8.403], [5.678, 9.529, 10.96], [8.1, 3.374, 11.782], [3.103, 1.459, 9.035], [4.49, 5.22, 12.675], [5.305, 6.587, 8.02], [1.492, 3.602, 10.567], [7.894, 6.068, 7.54], [3.515, 6.398, 13.218], [7.062, 10.428, 5.592], [6.654, 2.945, 9.641], [6.581, 5.103, 5.48], [7.075, 1.338, 7.79], [5.059, 8.904, 5.355], [7.426, 7.683, 5.52], [5.095, 8.405, 9.962], [4.503, 9.859, 12.023], [4.708, 3.068, 11.535], [7.507, 4.073, 10.446], [0.003, 4.905, 6.067], [1.467, 10.311, 6.817], [2.9, 5.617, 5.862], [6.392, 8.9, 7.66], [5.436, 4.038, 5.946], [0.261, 7.094, 12.364], [2.76, 6.82, 11.851], [8.675, 1.183, 10.492], [0.161, 3.307, 5.914], [8.515, 2.015, 5.741], [6.434, 5.163, 10.939], [1.826, 9.451, 12.336], [0.353, 2.431, 10.367], [2.619, 2.972, 9.496], [8.357, 1.791, 11.96], [6.112, 1.528, 9.05], [7.073, 1.446, 6.172], [10.377, 5.223, 7.666], [4.625, 1.343, 8.37], [3.629, 8.592, 6.026], [8.697, 4.852, 9.68], [6.535, 8.962, 6.021], [9.963, 1.967, 6.444], [4.356, 5.309, 8.285], [1.981, 3.633, 12.131], [9.2, 5.596, 5.346], [4.929, 4.642, 11.211], [2.902, 0.498, 10.343], [1.308, 6.715, 11.144], [10.382, 10.167, 9.52], [1.372, 5.433, 5.394], [4.016, 4.548, 5.274], [2.956, 5.472, 7.487], [5.168, 4.098, 7.561], [2.117, 0.875, 7.891], [9.568, 1.622, 13.022], [3.246, 7.139, 5.454], [9.157, 5.873, 8.519], [7.13, 1.028, 12.728], [4.379, 7.413, 23.726], [4.741, 5.938, 18.985], [0.882, 10.227, 23.681], [6.196, 10.345, 19.597], [2.5, 9.333, 17.971], [0.881, 3.607, 22.191], [4.382, 8.859, 22.204], [2.282, 6.653, 18.82], [6.133, 5.022, 21.709], [1.586, 6.264, 16.798], [9.517, 3.671, 17.874], [4.38, 7.609, 13.828], [4.38, 3.606, 22.193], [8.629, 1.357, 16.119], [3.428, 7.254, 16.511], [6.133, 10.272, 21.719], [0.88, 4.972, 23.666], [7.879, 10.226, 23.68], [7.883, 4.973, 23.666], [2.631, 5.021, 21.71], [0.845, 4.104, 19.926], [6.52, 9.34, 15.024], [2.77, 0.03, 19.636], [7.878, 2.169, 23.722], [0.919, 10.332, 14.79], [7.878, 7.413, 23.724], [4.552, 0.836, 19.294], [6.13, 6.268, 23.296], [8.043, 1.978, 17.984], [4.379, 2.167, 23.724], [0.881, 8.86, 22.206], [0.914, 2.631, 18.141], [9.491, 5.028, 19.499], [2.632, 2.492, 21.908], [9.631, 7.746, 21.914], [7.881, 8.86, 22.204], [9.63, 10.272, 21.724], [6.223, 4.532, 19.326], [6.13, 7.746, 21.913], [2.63, 10.273, 21.721], [9.63, 6.267, 23.296], [9.629, 1.025, 23.305], [2.63, 6.268, 23.296], [1.955, 1.78, 19.502], [2.839, 4.835, 19.514], [0.881, 2.169, 23.72], [9.488, 10.12, 19.64], [6.13, 1.021, 23.302], [2.194, 4.28, 17.625], [8.939, 5.473, 16.551], [9.166, 9.047, 14.055], [6.474, 3.186, 17.954], [0.826, 9.432, 20.087], [7.983, 3.813, 20.134], [10.363, 6.185, 17.955], [9.63, 2.494, 21.91], [4.385, 10.225, 23.678], [0.78, 2.727, 14.809], [4.382, 4.972, 23.666], [4.393, 8.91, 20.037], [7.118, 0.032, 17.724], [0.409, 5.134, 15.608], [4.003, 7.691, 18.447], [9.632, 5.021, 21.708], [6.129, 2.493, 21.909], [7.88, 3.608, 22.191], [2.631, 7.747, 21.914], [4.408, 3.714, 20.079], [2.406, 1.251, 14.963], [2.631, 1.023, 23.303], [7.853, 8.963, 20.043], [0.881, 7.413, 23.725], [9.952, 1.3, 18.658], [7.814, 5.658, 18.416], [7.511, 9.699, 13.351], [1.649, 4.245, 14.52], [4.607, 8.61, 15.491], [1.567, 1.173, 16.865], [8.161, 7.185, 16.045], [0.906, 9.666, 16.739], [2.957, 1.203, 12.907], [3.172, 3.154, 14.491], [9.612, 9.302, 17.605], [7.668, 8.921, 16.727], [0.547, 8.631, 13.64], [1.065, 5.212, 10.425], [6.89, 8.811, 11.756], [3.696, 10.333, 15.393], [9.319, 2.526, 14.749], [2.476, 5.788, 14.31], [7.73, 1.104, 19.844], [5.63, 8.403, 17.302], [3.468, 2.913, 12.737], [0.911, 7.919, 15.638], [8.354, 4.162, 15.178]]}, "structure_after_r2SCAN": {"cell_angstrom": [10.5, 10.5, 29.0], "elements": "O Si Si O Si Si O O O O O O O O Si Si O Si O O Si O Si O O O O O O O O O Si Si Si Si O Si O O O O O O O O O Si Si Si O O Si O Si Si Si O O Si O Si O O O O O O O O Si O O O O Hf O Hf Hf O O Hf O O Hf O O O O O O O O O Hf O O O O Hf Hf O Hf Hf Hf O O Hf O Hf O O Hf Hf Hf O Hf O Hf Hf O Hf O O O O O O O O O O O O Hf O O Hf O O Hf Hf O O O O Sn Al Sn O O Sn O O O Sn Sn O O O Sn O O O Al O O", "tags": "00111101010010011110101010000111100000111001111110000100010111100000100121211221211121122222111212121221122221222221121211111112212111122221121211111111111111111111111", "positions_angstrom": [[3.792, 8.636, 7.662], [7.759, 6.128, 5.929], [10.03, 1.257, 9.528], [6.169, 0.348, 10.134], [0.262, 8.585, 9.013], [3.109, 10.314, 11.798], [2.529, 9.743, 5.732], [4.119, 5.104, 9.869], [0.84, 8.974, 7.536], [9.571, 7.436, 8.942], [9.82, 1.981, 8.064], [0.315, 0.647, 6.044], [1.335, 7.789, 9.952], [5.934, 2.507, 5.638], [5.158, 8.145, 8.403], [5.777, 9.503, 10.925], [8.134, 3.362, 11.763], [3.124, 1.398, 9.041], [4.601, 5.123, 12.613], [5.305, 6.587, 8.02], [1.528, 3.537, 10.618], [7.894, 6.068, 7.54], [3.67, 6.318, 13.169], [7.062, 10.428, 5.592], [6.704, 2.947, 9.602], [6.581, 5.103, 5.48], [7.075, 1.338, 7.79], [5.059, 8.904, 5.355], [7.426, 7.683, 5.52], [5.133, 8.385, 9.962], [4.632, 9.799, 12.023], [4.798, 3.005, 11.407], [7.562, 4.056, 10.419], [0.003, 4.905, 6.067], [1.467, 10.311, 6.817], [2.9, 5.617, 5.862], [6.392, 8.9, 7.66], [5.436, 4.038, 5.946], [0.34, 7.007, 12.35], [2.833, 6.726, 11.842], [8.693, 1.173, 10.451], [0.161, 3.307, 5.914], [8.515, 2.015, 5.741], [6.486, 5.159, 10.861], [1.95, 9.315, 12.227], [0.383, 2.392, 10.379], [2.665, 2.888, 9.589], [8.45, 1.792, 11.929], [6.117, 1.534, 9.043], [7.073, 1.446, 6.172], [10.377, 5.223, 7.666], [4.625, 1.343, 8.37], [3.629, 8.592, 6.026], [8.761, 4.837, 9.682], [6.535, 8.962, 6.021], [9.963, 1.967, 6.444], [4.356, 5.309, 8.285], [2.054, 3.574, 12.206], [9.2, 5.596, 5.346], [5.003, 4.593, 11.136], [2.993, 0.349, 10.274], [1.38, 6.648, 11.128], [10.429, 10.142, 9.539], [1.372, 5.433, 5.394], [4.016, 4.548, 5.274], [2.956, 5.472, 7.487], [5.168, 4.098, 7.561], [2.117, 0.875, 7.891], [9.738, 1.613, 12.885], [3.246, 7.139, 5.454], [9.157, 5.873, 8.519], [7.278, 0.996, 12.743], [4.814, 7.172, 23.513], [5.143, 5.715, 18.781], [1.317, 9.986, 23.468], [6.595, 10.064, 19.392], [2.948, 9.137, 17.777], [1.316, 3.366, 21.978], [4.817, 8.618, 21.991], [2.682, 6.412, 18.6], [6.568, 4.781, 21.496], [1.977, 6.005, 16.559], [9.903, 3.48, 17.673], [4.553, 7.544, 13.694], [4.816, 3.365, 21.98], [8.977, 1.151, 16.023], [3.811, 7.06, 16.332], [6.568, 10.031, 21.506], [1.315, 4.732, 23.453], [8.314, 9.985, 23.467], [8.318, 4.733, 23.453], [3.066, 4.78, 21.497], [1.253, 3.889, 19.717], [6.796, 9.183, 14.861], [3.199, -0.146, 19.438], [8.314, 1.928, 23.509], [1.24, 10.182, 14.708], [8.314, 7.172, 23.511], [4.984, 0.613, 19.097], [6.565, 6.028, 23.083], [8.428, 1.813, 17.892], [4.814, 1.926, 23.511], [1.316, 8.62, 21.993], [1.282, 2.443, 17.992], [9.902, 4.84, 19.297], [3.067, 2.251, 21.696], [10.066, 7.505, 21.701], [8.316, 8.619, 21.992], [10.065, 10.032, 21.511], [6.631, 4.334, 19.154], [6.565, 7.505, 21.7], [3.065, 10.032, 21.508], [10.065, 6.026, 23.083], [10.064, 0.784, 23.092], [3.066, 6.027, 23.083], [2.4, 1.604, 19.312], [3.258, 4.604, 19.292], [1.316, 1.928, 23.507], [9.898, 9.893, 19.44], [6.565, 0.78, 23.09], [2.573, 4.059, 17.401], [9.273, 5.312, 16.374], [9.392, 9.078, 13.994], [6.854, 3.003, 17.779], [1.25, 9.212, 19.855], [8.419, 3.567, 19.905], [10.76, 5.97, 17.746], [10.065, 2.253, 21.697], [4.82, 9.984, 23.465], [1.054, 2.532, 14.733], [4.817, 4.731, 23.453], [4.822, 8.674, 19.842], [7.524, -0.159, 17.549], [0.657, 4.949, 15.393], [4.391, 7.463, 18.266], [10.067, 4.78, 21.495], [6.564, 2.252, 21.696], [8.314, 3.367, 21.978], [3.066, 7.506, 21.701], [4.828, 3.495, 19.873], [2.721, 1.133, 14.888], [3.066, 0.782, 23.09], [8.28, 8.712, 19.841], [1.316, 7.172, 23.512], [10.344, 1.126, 18.552], [8.212, 5.483, 18.256], [7.745, 9.649, 13.208], [1.851, 4.063, 14.262], [4.914, 8.49, 15.369], [1.939, 0.959, 16.769], [8.524, 7.04, 15.84], [1.312, 9.46, 16.624], [3.041, 1.112, 12.786], [3.426, 3.03, 14.373], [10.004, 9.128, 17.42], [8.046, 8.782, 16.493], [0.75, 8.52, 13.603], [1.131, 5.133, 10.455], [7.062, 8.806, 11.62], [4.042, 10.222, 15.218], [9.597, 2.37, 14.686], [2.714, 5.64, 14.3], [8.108, 0.852, 19.684], [6.004, 8.245, 17.142], [3.62, 2.788, 12.638], [1.254, 7.742, 15.498], [8.599, 3.988, 15.062]]}, "run_times": ["melt and quench of 2 cells with the learned potential PET-MAD, 64 runs (167 atoms): 3,048 to 6,376 s each on 4 vCPUs (AMD EPYC, Intel Xeon).", "r²SCAN relaxation, 128 runs (167 atoms): 121 to 1,069 s each on 16 vCPUs (AMD EPYC, Intel Xeon).", "HSE06 single point, 2 runs (167 atoms): 649 to 962 s each on 16 vCPUs (Intel Xeon)."]}